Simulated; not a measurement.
{"formula": "MoNi6Zn", "space_group": "Pmm2", "property": "relaxed structure and formation energy", "method": {"name": "r²SCAN", "program": "dft", "known_error": "On alloys and other crystals with few anions or none in our tests, it missed measured formation enthalpies by 0.05 eV per atom and volumes by 1.5% on average. Its competing phases and elements may have used any of our builds. Put on one zero, their energies agreed within 0.13 meV per atom in nine of ten, but about one magnetic run in fifty ended in another state."}, "notes": ["A learned potential took the relaxation's first steps, and DFT finished it. No distortion of lower symmetry was looked for, except any that an order of spins or orbitals brings, so the crystal may be unstable against one.", "The hull is built from a list of measured and predicted phases of these elements, in the same method. Most of those were relaxed by a learned potential and then loosely by DFT, which in a few left the potential's cell as it was.", "In our tests the cohesive energies of 22 transition metals missed by 0.4 eV per atom on average, and a compound carries its elements' errors in proportion.", "The states at the Fermi level are averaged over about 0.1 eV.", "A label such as Ni1 counts that element's sites, in the structure's order.", "The formation energy is relative to bcc Mo, ferromagnetic fcc Ni and hcp Zn."], "caution": "Some of these results are doubtful; see the notes after them.", "values": {"formation_energy_eV_per_atom": -0.051, "energy_above_hull_meV_per_atom": 55, "cohesive_energy_eV_per_atom": 4.43, "band_gap_eV": 0.0, "states_at_fermi_level_per_eV_per_atom": 0.74, "unenhanced_sommerfeld_coefficient_mJ_per_K2_per_mol_of_atoms": 1.74, "density_g_per_cm3": 9.46, "volume_Å3_per_atom": 11.27, "magnetic_order": "none", "dimensions_of_bonding": 3, "is_polar": true, "nearest_neighbours_Å": {"Ni–Ni": 2.48, "Ni–Zn": 2.51, "Mo–Ni": 2.52}, "neighbours": {"Mo": "12 Ni (6 at 2.52, 4 at 2.53 and 2 at 2.54 Å) [anticuboctahedron]", "Ni1": "8 Ni (2 at 2.48, 4 at 2.49 and 2 at 2.57 Å), 2 Mo at 2.52 Å and 2 Zn at 2.54 Å [anticuboctahedron]", "Ni2": "8 Ni (2 at 2.49, 4 at 2.50 and 2 at 2.58 Å), 2 Zn at 2.52 Å and 2 Mo at 2.54 Å [anticuboctahedron]", "Ni3": "8 Ni at 2.48 to 2.57 Å, 2 Zn at 2.51 Å and 2 Mo at 2.53 Å [anticuboctahedron]", "Ni4": "8 Ni at 2.49 to 2.58 Å, 2 Zn at 2.51 and 2.52 Å and 2 Mo at 2.52 Å [anticuboctahedron]", "Zn": "12 Ni (6 at 2.51, 4 at 2.52 and 2 at 2.54 Å) [anticuboctahedron]"}, "shortest_distances_of_other_pairs_Å": {"Mo–Zn": 3.55}, "lowest_mixture_of_other_formulas": [{"formula": "MoNi9Zn2", "space_group": "P4/mmm", "share_of_atoms": 0.75, "formation_energy_eV_per_atom": -0.107, "structure_is_from": "Alexandria"}, {"formula": "MoNi3", "space_group": "Pmmn", "share_of_atoms": 0.25, "formation_energy_eV_per_atom": -0.054, "structure_is_from": "the Materials Project"}], "energy_above_that_mixture_meV_per_atom": 43}, "structure": {"cell": {"a": 4.09, "b": 5.035, "c": 4.377}, "sites": [["Mo", "1a", 0, 0, 0], ["Ni", "1b", 0, 0.5, 0.0113], ["Ni", "1c", 0.5, 0, 0.6549], ["Ni", "2g", 0, 0.2504, 0.4999], ["Ni", "2h", 0.5, 0.2528, 0.1667], ["Zn", "1d", 0.5, 0.5, 0.6683]], "relaxed_in": "r²SCAN", "before_relaxation": {"source": "a calculated one, made by putting other elements into a structure from the Materials Project or the Crystallography Open Database and relaxing it with the learned potential PET-OMat", "space_group": "Pmm2", "cell": {"a": 4.123, "b": 5.087, "c": 4.42}, "sites": [["Mo", "1a", 0, 0, 0], ["Ni", "1b", 0, 0.5, 0.0106], ["Ni", "1c", 0.5, 0, 0.6563], ["Ni", "2g", 0, 0.25, 0.4994], ["Ni", "2h", 0.5, 0.253, 0.1663], ["Zn", "1d", 0.5, 0.5, 0.6678]]}}, "notes_on_the_results": {"notes": ["The crystal lies 55 meV per atom above another structure of this formula, one from OQMD in space group P4/mmm. That structure has a formation energy of −0.106 eV per atom and 11.2 Å³ per atom, and is listed with 8 atoms in its primitive cell. On its own mesh of k-points, that structure's gap is zero in r²SCAN.", "No lower state came from starting with parallel or opposed spins."]}, "run_times": {"relaxation_and_ground_state": ["The learned potential PET-OMat, first guess at the structure, which DFT may not use (8 atoms): 7 s on 4 vCPUs (AMD EPYC).", "r²SCAN single point, 10 runs (8 atoms): from 17 s (432 k-points, light settings) to 54 s (360 k-points, spin-polarised, light settings) on 4 vCPUs (Intel Xeon), summing to 4.9 min.", "r²SCAN single point, 3 runs (16 atoms, spin-polarised, light settings): from 30 s (192 k-points) to 33 s (6×6×6 k-mesh) on 16 vCPUs (Intel Xeon), summing to 96 s.", "r²SCAN relaxation (8 atoms, 420 k-points, 5 steps): 16 s on 16 vCPUs (Intel Xeon).", "r²SCAN single point with band energies (8 atoms, 490 k-points, bands at 408 k-points): 29 s on 16 vCPUs (Intel Xeon).", "Together these used 58 vCPU-minutes."]}}